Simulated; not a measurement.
{"formula": "Ba3SbN", "space_group": "P6_3/mmc", "property": "point defect", "of": {"defect": "Sb vacancy"}, "method": {"name": "r²SCAN+rVV10 supercell at one k-point, searched from several starting structures in PBEsol, corrected for its size, and set against HSE06's band edges", "program": "VASP 6.6.1, with our DFT code for the band edges and the permittivity, and pydefect 0.10.1 for the correction", "known_error": "Seven anion vacancies' levels were 0.6 eV from measured ones on average; formation energies were 0.5 eV off for Schottky and Frenkel pairs, nearly all in halides, and a like calculation of neutral oxygen vacancies was 0.8 eV off."}, "notes": ["Charges from +3 to +1 were calculated, in a supercell of 50 atoms whose images lie 10.0 Å apart. There, at one mean-value k-point, away from Γ, VASP relaxed five defect structures with PBEsol, and then, with r²SCAN+rVV10, the best at each charge that the defect held. A relaxation stops, often at its first step in the second functional, once it is predicted to gain under 4 meV more in the first or 8 meV in the second, and that gain is counted. One that runs out of steps may have up to 50 meV left. The size correction (after Kumagai and Oba) uses a static permittivity of 25 to 49 by axis.", "The remaining notes are on the crystal's structure and ground state.", "Without spin–orbit coupling, a narrow gap in r²SCAN+rVV10 of a compound of Sb, Te, Hg or Tl can be too wide as well as too narrow."], "caution": "Some of these results are doubtful; see the notes after them.", "values": {"host_band_gap_eV": 1.43, "stable_charges": [2, 1, 0], "further_charges_may_be_stable": true, "transition_levels": [{"charges": "+2/+1", "above_valence_band_eV": 0.53, "below_conduction_band_eV": 0.91}, {"charges": "+1/0", "above_valence_band_eV": 1.43, "below_conduction_band_eV": 0.01, "kind": "shallow donor"}], "formation_energy_with_fermi_level_at_valence_band_top_eV": {"+3": -0.45, "+2": -1.19, "+1": -0.66, "0": 0.77}, "formation_energy_with_fermi_level_in_mid_gap_eV": 0.05, "growth_for_these_energies": {"favours_the_defect": "most", "chemical_potentials_from_elements_at_0_K_eV": {"Sb": -3.74}, "in_equilibrium_with": ["solid Ba₃N from the Materials Project"]}, "opposite_growth": {"chemical_potentials_from_elements_at_0_K_eV": {"Sb": -1.86}, "in_equilibrium_with": ["N₂ gas at 1000 K and 1 bar", "solid Ba₃Sb₂ from our own calculations"], "adds_to_formation_energy_eV": 1.88}, "unpaired_electrons": {"+2": 1, "+1": 0}, "capture_of_a_carrier": {"charge_before": 2, "captures": "electron", "zero_phonon_line_eV": 0.91, "relaxation_energy_eV": 0.22, "mean_phonon_energy_meV": null, "huang_rhys_factor": null, "classical_barrier_to_nonradiative_capture_eV": null, "emission_peak_if_radiative_eV": 0.68, "emission_width_at_300_K_eV": 0.25}}, "structure": {"cell": {"a": 7.529, "c": 6.627}, "sites": [["Ba", "6h", 0.8396, 0.6792, 0.25], ["Sb", "2c", "1/3", "2/3", 0.25], ["N", "2a", 0, 0, 0]], "relaxed_in": "r²SCAN+rVV10", "starting_structure": "a calculated one from the Materials Project"}, "ground_state": {"method": "r²SCAN+rVV10", "program": "our DFT code", "energy_above_hull_meV_per_atom": 0, "magnetic_order": "none"}, "notes_on_the_results": {"notes": ["Aligned by the mean electrostatic potential, HSE06's valence-band top lies 0.28 eV below r²SCAN+rVV10's, and its conduction-band bottom 0.24 eV above r²SCAN+rVV10's, whose gap is 0.92 eV with the supercell's settings. These values leave out spin–orbit coupling, which narrows the ground state's gap by 0.09 eV. Unless it is said below, a deep level stays put while those edges move, so its depth changes by that edge's shift.", "The level (+1/0) is shallow: no supercell had that charge, and a hydrogen-like model with a calculated band mass of 0.36 free-electron masses binds it by under 0.01 eV.", "At a charge of +2, with one unpaired electron, its 12 nearest Ba (at first 3.77 to 4.01 Å away) move about 0.1 Å outwards. At a charge of +1, its 12 nearest Ba (at first 3.77 to 4.01 Å away) move about 0.05 Å outwards.", "At a charge of +2 the defect can capture an electron from the conduction-band bottom, which frees 0.91 eV. The atoms then move, by 2.2 amu^½ Å in mass-weighted distance, and give 0.22 eV to phonons, so the emission peaks at 0.68 eV. Of that relaxation, 0.16 eV is the correction for the cell's size, mostly for the ions' polarisation beyond it. The motion and its forces are only those within the cell. They relax too little within the cell for the phonons' energy to be told from noise, but by a classical estimate the band is 0.25 eV wide at half its height at 300 K. As it came, that energy is 25 meV, for a Huang–Rhys factor of 9.1, which is only for information. The two states' parabolas cross 0.51 eV up, which is the classical barrier to capture without light. Any error in HSE06's gap passes into these energies. With so little relaxation the barrier can't be told from noise either. In our tests in GaN, this method's emission peaks were 0.15 to 0.9 eV too low.", "No run was made at a charge of 0, so a deeper state there isn't ruled out. No run was made at a negative charge, since the search stops where PBEsol shows no level of the defect's own for more electrons, so such a state isn't ruled out.", "N₂ is taken as no richer than at 1000 K and 1 bar, and all else is at 0 K. With the Fermi level less than 0.66 eV above the valence-band top its energy is below zero, so it would form until it had pushed the Fermi level back.", "At a charge of +3, where it isn't stable, the last carriers may be the band's own, which only so small a cell holds near the defect.", "The remaining notes are on the crystal's structure and ground state.", "Learned potentials relaxed some other structures of this formula and put them higher, and DFT didn't calculate them, so one may still be lower."]}, "run_times": {"this_property": ["Our DFT code, r²SCAN single point, 2 runs (10 atoms): 8 s (36 k-points) and 11 s (150 k-points) on 4 vCPUs.", "Our DFT code, r²SCAN single point with band energies, 2 runs (10 atoms, 36 k-points): 10 s (bands at 3 k-points) and 16 s (bands at 40 k-points) on 4 vCPUs (AMD EPYC).", "Our DFT code, HSE06 single point with band energies (10 atoms, 4×4×4 k-mesh, bands at 2 k-points): 89 s on 16 vCPUs (AMD EPYC).", "Our DFT code, r²SCAN single point with band energies (10 atoms, 80 k-points, bands at 4 k-points): 9 s on 4 vCPUs (AMD EPYC).", "Our DFT code, r²SCAN DFPT Γ-point phonons, permittivity and Born charges with their ground state (10 atoms, 80 k-points, 252-point k-mesh for the density and further k-points of its own for the field's response): 62 s on 16 vCPUs (AMD EPYC).", "pydefect, finite-size charge corrections, 10 runs: 2 to 3 s each on 4 vCPUs (AMD EPYC), summing to 26 s.", "Its runs, timed or not, include those on the perfect crystal, and any on an element, but not those behind its hull of competing phases."]}}